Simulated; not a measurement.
{"formula": "CaPd3Sn2", "space_group": "P6/mmm", "property": "orbital make-up of the electronic states", "method": {"name": "r²SCAN, with Löwdin's projections of the states", "program": "our DFT code", "known_error": "In our tests on 61 crystals, our DFT code and VASP agreed within 0.05 eV on a centre and 1 point on a share nine times in ten, but another choice of orbitals often changes a share by 10 to 60% of itself, and typically moves a centre by 0.1 eV, or by 0.3 for an early metal's d and 0.7 for a metal's p."}, "notes": ["Our DFT code projects the states on free atoms' orbitals, made orthogonal by Löwdin's method, and our own script averages over energy, so counts and shares are approximate.", "A shell's centre is the mean energy of the middle 80% of its filled states, over all its element's atoms, and its marks are the means around their 10% and 90% points. Its count includes its share of the bonds, so a formally empty shell has one too.", "Energies are from the Fermi level, and states are counted down to −12 eV, or −17 for Sn 5s and Sn 5p. A shell may have gaps between its marks, so its centre is a mean and needn't be a level. Weight in a distant band can pull a mark far out, and the centre too.", "Densities of states are of both spins, and are converged to about 5%, except beside narrow peaks and in dips. Those at the Fermi level are averaged over about 0.1 eV, so beside a steep edge they take in its tail.", "The rest of the states lies in shells that aren't named, such as most elements' outer s, or in no orbital, as between the atoms. Most metals' empty p shells aren't projected on, so their neighbours' counts and shares take in part of that weight.", "The empty d shell of Ca is projected on for the shares, and not for the counts.", "The d shell of Ca is wide enough to take in part of the neighbours' states, so its weight at the Fermi level can be too high.", "These states are calculated without spin–orbit coupling, which would split Sn 5p."], "caution": "The crystal's structure or ground state is in some doubt; see the notes after the results.", "values": {"filled_shells": {"Pd 4d": {"electrons_per_atom": 9.4, "centre_eV": -3.28, "lower_mark_eV": -4.9, "upper_mark_eV": -1.9}, "Sn 5s": {"electrons_per_atom": 1.4, "centre_eV": -8.16, "lower_mark_eV": -9.9, "upper_mark_eV": -2.6}, "Sn 5p": {"electrons_per_atom": 2.9, "centre_eV": -3.53, "lower_mark_eV": -6.2, "upper_mark_eV": -0.7}}, "states_at_the_fermi_level_per_eV_per_atom": 0.47, "mean_states_per_eV_per_atom_in_ranges_from_the_fermi_level": {"−1.5 to 0 eV": 0.37, "−0.3 to 0 eV": 0.42, "0 to 0.3 eV": 0.47, "0 to 1.5 eV": 0.44}, "shares_at_the_fermi_level_percent": {"Sn 5p": 29, "Pd 4d": 21, "Ca 3d": 16, "Sn 5s": 5, "the rest": 29}, "states_at_the_fermi_level_per_eV_per_atom_of_its_element": {"Ca 3d": 0.45, "Pd 4d": 0.2, "Sn 5s": 0.071, "Sn 5p": 0.41}}, "structure": {"cell": {"a": 5.848, "c": 4.198}, "sites": [["Ca", "1a", 0, 0, 0], ["Pd", "3g", 0.5, 0, 0.5], ["Sn", "2c", "1/3", "2/3", 0]], "relaxed_in": "r²SCAN", "starting_structure": "a calculated one from the Alexandria database"}, "ground_state": {"method": "r²SCAN", "program": "our DFT code", "energy_above_hull_meV_per_atom": 56, "magnetic_order": "none"}, "notes_on_the_results": {"notes": ["Within 1.5 eV of the Fermi level the density of states, per eV and atom and averaged over about 0.1 eV, is highest (0.58) at the lower end of that range. Within 1.5 eV of the Fermi level it is lowest (0.22) at −0.75 eV.", "The remaining notes are on the crystal's structure and ground state.", "The crystal lies 56 meV per atom above another structure of this formula, one built by analogy with a form of CePd₃Sn₂, in space group Pnma."]}, "run_times": {"this_property": ["Our DFT code, r²SCAN single point with density of states, 2 runs (6 atoms, 441 k-points, 2,704-point k-mesh for the density of states): 44 to 60 s each on 4 vCPUs (Intel Xeon).", "Of these, the runs added for the analysis of the shells (methods run: r²SCAN) used 4.0 vCPU-minutes.", "Of these, the runs added for the analysis of the Fermi level (methods run: r²SCAN) used 2.9 vCPU-minutes.", "A calculation may also rest on runs that weren't added for it."]}}